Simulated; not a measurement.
{"formula": "InGa3Sn3", "space_group": "R-3", "property": "optical response and colour of a metal", "method": {"name": "r²SCAN", "program": "dft", "known_error": "In our tests on 21 metals, its reflectance near 633 nm missed the measured one by 4 percentage points in the median, but by 19 to 28 in copper, TiN and AuAl₂, and in an earlier test by 38 in VN."}, "notes": ["The spectrum is that of independent particles, without local fields or spin–orbit coupling. The free electrons' damping isn't calculated, but taken as 0.1 eV. The transitions between bands are smeared by 0.1 eV, and their lifetimes, which would smooth peaks and dips, are left out.", "A reflectance is a flat surface's at normal incidence, and the colour is that of its mirror reflection in daylight. They and ε are means over polarisations. The film is free-standing and has that mean ε, and the sunlight is AM1.5G. The sphere is far smaller than the wavelength, and a value for a range is a mean over photon energy.", "The lowest plasmon is taken as the first energy at which ε₁ rises through zero with an ε₂ under 2, or under 5 if that zero is sharp. The strongest peak of energy loss can lie far higher. Over 8 eV ε₁ often grazes zero, so the plasmon can be many eV wide, and another zero could have counted. Its energy hasn't been tested against measurement.", "The remaining notes are on the crystal's structure and ground state.", "r²SCAN puts grey tin, the reference for Sn, about 0.1 eV per atom too far below white tin, the metal (against the real difference in Mehl et al., arXiv:2010.07168). So a metal's formation energy can be about 0.1 eV too high for each Sn atom, as our fit to measured intermetallics also finds, with a wide scatter. That changes its energy above the hull only where elemental Sn is a competing phase."], "structure": {"cell": {"a": 6.276, "c": 29.594}, "sites": [["In", "6c", 0, 0, 0.1678], ["Ga", "18f", 0.0057, 0.2483, 0.5544], ["Sn", "18f", 0.0043, 0.4152, 0.3782]], "relaxed_in": "r²SCAN", "starting_structure": "a calculated one from the Alexandria database"}, "values": {"unscreened_plasma_energy_of_free_electrons_eV": 5.72, "least_unscreened_plasma_energy_over_polarisations_eV": 5.54, "polarisation_of_plasmon_and_onset": "none, as they are those of the mean ε", "lowest_plasmon_eV": 13.14, "interband_onset_eV": null, "reflectance_percent": {"450 nm": 82, "550 nm": 83, "633 nm": 83, "650 nm": 83}, "permittivity_at_633_nm": {"ε1": -38, "ε2": 31}, "interband_ε2": {"0.5 eV": 229, "0.75 eV": 122, "1 eV": 85, "1.25 eV": 64, "1.5 eV": 51, "2 eV": 29, "3 eV": 10, "5 eV": 2.1}, "plasmonic_quality_−ε1/ε2_at_633_nm": 1.2, "colour_CIELAB": {"L*": 93, "a*": 0, "b*": 0, "C*": 1}, "sunlight_absorbed_by_an_opaque_piece_percent": 16, "daylight_through_a_10_nm_film_percent": 10, "width_of_hyperbolic_range_eV": 0.0, "absorption_of_a_small_sphere_in_water_um2_per_um3": {"400 to 700 nm": 5.4, "700 to 1350 nm": 1.5}, "mean_interband_ε2_from_800_to_2500_nm": 99}, "ground_state": {"method": "r²SCAN", "program": "dft", "energy_above_hull_meV_per_atom": 136, "magnetic_order": "none"}, "notes_on_the_results": {"notes": ["The free electrons' plasma energy is 5.72 eV (5.8 across c and 5.5 along c). With the transitions between bands, the lowest plasmon lies at 13.14 eV, where the mean ε₁ rises through zero and ε₂, with the free electrons' part, is 0.15.", "The mean ε₂ of the transitions between bands is already over 1 at 0.3 eV, the lowest energy that is looked at, so no onset is given. A clear window, in which it stays under 1 just above the plasmon, is looked for only where the plasmon lies under 5 eV.", "At 633 nm, depending on the polarisation, it reflects 84% across c and 81% along c, a contrast of 2 points by the unrounded values.", "The absorption of a small sphere of it in water has no strong, clear peak between 0.5 and 5 eV, but rises to 65 μm² per μm³ by 5 eV. The sphere's plasmon needs ε₁ near −3.5 and a small ε₂."]}, "run_times": {"this_property": ["r²SCAN single point with independent-particle optics (14 atoms, 196 k-points, 190 bands, k·p interpolation between the k-points): 53 s on 16 vCPUs (Intel Xeon)."]}}